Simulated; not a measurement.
{"formula": "Zn2BeO3", "space_group": "Imm2", "property": "point defect", "of": {"defect": "interstitial Be"}, "method": {"name": "r²SCAN supercell at one k-point, searched from several starting structures in PBEsol, relaxed in VASP, given its energies by single points in our DFT code, corrected for its size, and set against HSE06's band edges", "program": "VASP 6.6.1 for the supercells' structures, with our DFT code for their energies, our DFT code for the band edges and the permittivity, and pydefect 0.10.1 for the correction", "known_error": "This sort of defect wasn't checked systematically, but donors' levels deeper than 0.1 eV were 0.4 eV from measured ones on average, and anion vacancies' 0.6 eV; formation energies were 0.5 eV off for Schottky and Frenkel pairs, nearly all in halides, and a like calculation of neutral oxygen vacancies was 0.8 eV off. All those tests but the oxygen vacancies' had VASP's energies for the supercells, and not our DFT code's. The cells weren't relaxed again in our DFT code, which would usually change the energies only slightly."}, "notes": ["Charges from +2 to 0 were calculated, in a supercell of 96 atoms whose images lie 10.6 Å apart. There, at one mean-value k-point, away from Γ, VASP relaxed six defect structures with PBEsol, and then, with r²SCAN, the best at each charge that the defect held. A relaxation stops, often at its first step in the second functional, once it is predicted to gain under 4 meV more in the first or 8 meV in the second, and that gain is counted. One that runs out of steps may have up to 50 meV left. The size correction (after Kumagai and Oba) uses a static permittivity of 8.0 to 10.5 by axis.", "Only its likeliest places were calculated, so a lower one may have been missed. Only the nearest neighbours are listed, so longer bonds may be left out. HSE06 often makes so wide a gap too narrow, by a few tenths of an eV or, in the widest, by over 2 eV, so levels may lie further from one edge or both than is given, and one just inside the true gap may be missed. The edges' error also passes into the formation energies of charged states, and of those with a shallow or localised carrier.", "The remaining notes are on the crystal's structure and ground state.", "The gap of an oxide of Zn, Cd, In or tetravalent Sn in r²SCAN is often half the real one."], "caution": "Some of these results are doubtful; see the notes after them.", "values": {"host_band_gap_eV": 3.57, "stable_charges": [2, 1, 0], "further_charges_may_be_stable": true, "transition_levels": [{"charges": "+2/+1", "above_valence_band_eV": 3.35, "below_conduction_band_eV": 0.22, "kind": "shallow donor"}, {"charges": "+1/0", "above_valence_band_eV": 3.52, "below_conduction_band_eV": 0.06, "kind": "shallow donor"}], "formation_energy_with_fermi_level_at_valence_band_top_eV": {"+2": -2.77, "+1": 0.58, "0": 4.09}, "formation_energy_with_fermi_level_in_mid_gap_eV": 0.8, "growth_for_these_energies": {"favours_the_defect": "most", "chemical_potentials_from_elements_at_0_K_eV": {"Be": -2.68}, "in_equilibrium_with": ["the phases into which the crystal would decompose, in its place", "elemental Zn", "solid BeO from the Materials Project", "solid ZnO from the Materials Project"]}, "opposite_growth": {"chemical_potentials_from_elements_at_0_K_eV": {"Be": -4.86}, "in_equilibrium_with": ["the phases into which the crystal would decompose, in its place", "O₂ gas at 1000 K and 1 bar", "solid BeO from the Materials Project"], "adds_to_formation_energy_eV": 2.17}}, "structure": {"cell": {"a": 2.985, "b": 9.104, "c": 4.371}, "sites": [["Zn", "4d", 0, 0.3382, 0], ["Be", "2a", 0, 0, 0.0028], ["O", "2b", 0, 0.5, 0.298], ["O", "4d", 0, 0.1483, 0.2114]], "relaxed_in": "r²SCAN", "starting_structure": "a calculated one from the Alexandria database"}, "ground_state": {"method": "r²SCAN", "program": "our DFT code", "energy_above_hull_meV_per_atom": 64, "magnetic_order": "none"}, "notes_on_the_results": {"notes": ["Aligned by the mean electrostatic potential, HSE06's valence-band top lies 0.93 eV below r²SCAN's, and its conduction-band bottom 0.32 eV above r²SCAN's, whose gap is 2.33 eV with the supercell's settings. Unless it is said below, a deep level stays put while those edges move, so its depth changes by that edge's shift.", "The formation energies and levels are from single points in our DFT code with r²SCAN, at the same k-point, on the structures that VASP relaxed: the perfect cell's and the defect's at a charge of +2. The elements' energies are our DFT code's too, as the chemical potentials are. The structures, the spins, the orbitals that decide which states count and the band masses are VASP's. So are r²SCAN's own gap and band edges above.", "The level (+2/+1) is shallow: no deeper state of its electron was found by a search that began in PBEsol, and a hydrogen-like model with a calculated band mass of 0.32 free-electron masses binds it by roughly 0.22 eV. The level (+1/0) is shallow: no deeper state of its electron was found by a search that began in PBEsol, and a hydrogen-like model with a calculated band mass of 0.32 free-electron masses binds it by roughly 0.055 eV.", "At a charge of +2, it has 4 O at 1.60 to 1.71 Å.", "These energies put the crystal 64 meV per atom above its competing phases of other formulas, so it is taken as level with them, which narrows the chemical potentials' range or fixes them. From its element at 0 K, whatever else that would form, it costs 2.68 eV less.", "No run was made at a negative charge, since the search stops where PBEsol shows no level of the defect's own for more electrons, so such a state isn't ruled out.", "O₂ is taken as no richer than at 1000 K and 1 bar, and all else is at 0 K. With the Fermi level less than 1.39 eV above the valence-band top its energy is below zero, so it would form until it had pushed the Fermi level back. No growth is in equilibrium with so unstable a crystal. Its own atoms' chemical potentials are on average 0.06 eV higher than those that are used, and one element's may be many times that, which would shift the formation energies, but not the levels."]}, "run_times": {"this_property": ["Our DFT code, r²SCAN single point, 3 runs: from 5 s (6 atoms, 144 k-points) to 26 s (96 atoms, 1 k-point) on 4 vCPUs (Intel Xeon), summing to 51 s.", "Our DFT code, HSE06 single point (6 atoms, 144 k-points): 10 s on 16 vCPUs (AMD EPYC).", "Our DFT code, r²SCAN single point with band energies (6 atoms, 384 k-points, bands at 4 k-points): 4 s on 4 vCPUs (AMD EPYC).", "Our DFT code, r²SCAN DFPT Γ-point phonons, permittivity and Born charges with their ground state (6 atoms, 243 k-points, further k-points of its own for the field's response): 36 s on 4 vCPUs (Intel Xeon 6975P-C).", "pydefect, finite-size charge corrections, 5 runs: 2 to 3 s each on 4 vCPUs (AMD EPYC), summing to 14 s.", "Its runs, timed or not, include those on the perfect crystal, and any on an element, but not those behind its hull of competing phases."]}}